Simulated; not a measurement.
{"step": "Mo((CH3)3CN)2Cl2* + Al(CH3)3* → Mo((CH3)3CN)2Cl* + Al(CH3)3Cl*", "face": "Mo(110)", "about": "Part of a network of reactions for the thermal atomic layer deposition of Mo on itself. The slab was cut from the crystal at rev-vdW-DF2's lattice (a = 3.149 Å), and is 6.7 Å thick, with its lowest 50% of atoms held. In rev-vdW-DF2's tests of this slab with Cl, CO and an adatom, a finer k-mesh than the energies' moved an energy of adsorption by up to 0.03 eV (1.5%), a wider cell (where the site was the same) by 0.02 eV (0.8%), and more held layers by 0.02 eV (0.9%), where the percentages are of those energies' mean size. ", "method": "Plane-wave PAW DFT in our DFT code. rev-vdW-DF2 made the structures and vibrations, from starts that learned potentials proposed, and r²SCAN+rVV10, optB88-vdW and RPBE are single points on those structures. optB88-vdW is close kin to rev-vdW-DF2, so their agreement shows little, and RPBE has no dispersion, so it binds large fragments too weakly. A star marks what is adsorbed. Each fragment is alone in its cell on a clean face, where a film that grows is crowded and rough. Energies are electronic, with no zero-point energy unless they say so. The slab is Mo100, with its lowest 50 atoms held, in a cell of 1.75 nm² by 25 Å, with a dipole correction. Its k-mesh is 2×2 shifted for structures and 3×3 for energies, which are extrapolated from a Gaussian smearing of 0.2 eV. Each energy had a search for lower electronic states. rev-vdW-DF2's also tested for a magnet, and the other methods have spin only where it found one. Wavenumbers are with the slab held still, so by the reduced mass the stretch of a bond to one of its atoms is too low, by up to about half where that atom is much the lighter. Reactants and products are each at their lowest found, and apart, from runs that aren't among those timed here. For a metal complex that any cycle doses, a whole silane, H2, O2, O3 and N2O, that is only among the forms in which it lands from the gas. Atoms count as bonded within 1.22 times the sum of their covalent radii plus 0.1 Å, and hollows of different stacking aren't told apart.", "search": "The learned potential PET-MAD began 36 scans and 80 guesses with the bonds half made, and refined the lowest. A second search began from a low pose of Mo((CH3)3CN)2Cl2* that DFT had relaxed. DFT tried 1 of the lowest paths, and a lower one may exist. Moves between sites and conformers are taken to be faster than the step. One calculator jumped between all these structures, which is the likely cause of any warning on its trajectory's energy.", "known_errors": ["Against 15 barriers of small molecules on Ru, Rh, Ir and NiAl, derived from measurements (three are those of functionals that match molecular beams, one of them RPBE), the mean absolute error was 0.41 eV (46% of the mean size) in rev-vdW-DF2, 0.50 (55%) in r²SCAN+rVV10, 0.35 (39%) in optB88-vdW and 0.16 (18%) in RPBE. On average rev-vdW-DF2 put the 7 from the gas 0.56 eV (77%) too low, the 5 splittings on the surface 0.29 eV (31%) too low and the 3 recombinations 0.28 eV (22%) too high. In rev-vdW-DF2, 29 differences between them of over 0.2 eV (0.87 on average) were 58% off, and 86% had the right sign. So rev-vdW-DF2 missed our pass mark (0.2 eV and 25%, with differences under 50% off and 85% right in sign). RPBE met it. Trends between faces are barely tested. No measured case had a halogen, a precursor or a large ligand, or was on Mo or a silicide.", "In all 26 whole reactions that were checked against tabulated enthalpies (of metal halides, carbonyls and RuO₄), all four methods put the way from the gaseous precursor to the film too far uphill, by a mean 1.6 to 1.9 eV a molecule (47% to 57% of the mean size). Their spread doesn't show this error, and how it's shared among the steps is unknown.", "A random 162 steps were searched again on PET-MAD alone, about three times as hard and from another seed. In rev-vdW-DF2 its top was over 0.1 eV lower (about 14% of a typical barrier) in 24, and that much higher in 11. Only 10 of the lower ones were converged saddles that lead to the products, and those were at most 0.5 eV lower.", "As a test of the program alone, VASP made r²SCAN+rVV10 single points on the same structures for 1099 steps of smaller fragments without spin. Its barriers differed from our DFT code's by a mean 0.004 eV (0.6% of their mean size), and by at most 0.03."], "outcome": "On the lowest proposed path DFT couldn't converge this step's saddle, so the barrier is only an estimate, which may be too high or too low. The top is no stationary point: DFT relaxed it with its reacting coordinates held where PET-MAD's path was highest, and with springs on any other bond within the adsorbate that was about to part. ", "reaction_energy_eV": {"rev-vdW-DF2": 1.04, "r²SCAN+rVV10": 1.18, "optB88-vdW": 0.94, "RPBE": 0.58, "range": "0.60 eV, 64% of their mean size (0.24 eV without RPBE)", "signs": "agree"}, "in_rev-vdW-DF2": {"apart": {"Mo((CH3)3CN)2Cl2*": "Mo to 3 Mo; N to 1 Mo (×2); Cl to 3 Mo (×2)", "Al(CH3)3*": "Al to 3 Mo; C to 1 Mo (×3)", "Al(CH3)3Cl*": "C to 1 Mo; Cl to 3 Mo", "Mo((CH3)3CN)2Cl*": "Mo to 4 Mo; N to 1 Mo; N to 2 Mo; Cl to 2 Mo"}, "at_the_top": {"bonds_to_the_slab_Å": {"Mo1–Mo(s)": [2.49, 2.51, 2.65, 3.05], "N15–Mo(s)": [2.08, 2.26], "N29–Mo(s)": [2.18, 2.26, 2.27], "Cl30–Mo(s)": [2.54, 2.68], "Cl31–Mo(s)": [2.57, 2.63, 2.75], "Al32–Mo(s)": [2.78, 2.84, 2.97], "C33–Mo(s)": [2.29, 2.54], "H34–Mo(s)": [2.04], "C37–Mo(s)": [2.62]}, "own_bonds_Å": {"C2–C6": 1.53, "C6–C7": 1.53, "C6–C11": 1.54, "Mo1–N15": 2.08, "C6–N15": 1.5, "C16–C20": 1.53, "C20–C21": 1.53, "C20–C25": 1.54, "Mo1–N29": 2.2, "C20–N29": 1.52, "Mo1–Cl31": 2.85, "Cl30–Al32": 2.29, "Al32–C33": 2.43, "C33–H34": 1.16, "Al32–C37": 2.06, "Al32–C41": 1.99}, "bader_charge_e": -2.73, "bader_charges_e": {"Mo1": 0.72, "C2": 0.01, "C6": 0.33, "C7": -0.06, "C11": -0.0, "N15": -1.2, "C16": -0.01, "C20": 0.31, "C21": -0.03, "C25": -0.03, "N29": -1.2, "Cl30": -0.75, "Cl31": -0.64, "Al32": 1.88, "C33": -0.56, "C37": -0.69, "C41": -0.66}, "work_function_eV": {"clean": 4.84, "with_it": 3.64}, "d_band_centre_of_the_bonded_atoms_when_clean_eV": -0.2, "largest_move_of_a_slab_atom_Å": 0.23}}, "notes": ["Whatever has over nine atoms other than H is in a wider cell than the rest. Each energy is taken against its own cell's clean slab.", "In rev-vdW-DF2, r²SCAN+rVV10 the top lies below the reactants or the products, so the barrier is only the rise to the higher of those."], "doubts": ["Some of these results are doubtful; see the notes after them."], "notes_on_the_results": {"doubts": ["Al(CH3)3Cl* has a pose 1.23 eV lower in rev-vdW-DF2 that counts as broken, though its Al–C distance is only 2.76 Å, so its energy depends on where a bond is taken to end."]}, "run_times": ["a search for a fragment's poses with the learned potential PET-MAD (131 atoms): 2,173 s on 16 vCPUs (AMD EPYC).", "a search for a step's saddles with the learned potential PET-MAD, 2 runs (144 atoms): 4,373 to 7,795 s each on 16 vCPUs (Intel Xeon).", "rev-vdW-DF2 search for a saddle and its ends in our DFT code, with the learned potential PET-MAD choosing the steps, 2 runs (144 atoms): 1,496 to 7,990 s each on 16 vCPUs (AMD EPYC, Intel Xeon).", "rev-vdW-DF2 relaxation of a slab in our DFT code (100 atoms): 112 s on 16 vCPUs (AMD EPYC).", "rev-vdW-DF2 single point on a slab in our DFT code, with a search for lower electronic states, 2 runs (100 atoms): 64 to 610 s each on 16 vCPUs (AMD EPYC).", "r²SCAN+rVV10 single point on a slab in our DFT code, with a search for lower electronic states, 2 runs (100 to 144 atoms): 253 to 689 s each on 16 vCPUs (AMD EPYC, Intel Xeon).", "optB88-vdW single point on a slab in our DFT code, with a search for lower electronic states, 2 runs (100 to 144 atoms): 78 to 149 s each on 16 vCPUs (AMD EPYC).", "RPBE single point on a slab in our DFT code, with a search for lower electronic states, 2 runs (100 to 144 atoms): 63 to 131 s each on 16 vCPUs (AMD EPYC, Intel Xeon).", "a run of our DFT code that needed more memory (144 atoms): 395 s on 16 vCPUs (AMD EPYC).", "rev-vdW-DF2 single point on a slab in our DFT code, with a search for lower electronic states (144 atoms): 334 s on 32 vCPUs (Intel Xeon).", "rev-vdW-DF2 force constants of an adsorbate by finite differences in our DFT code, 8 runs (144 atoms): 1,336 to 5,050 s each on 16 vCPUs (AMD EPYC, Intel Xeon)."]}